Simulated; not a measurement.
{"formula": "GdPdPtIn", "space_group": "P6_3mc", "property": "plasma frequency and Fermi velocity", "method": {"name": "r²SCAN", "program": "The DFT code and BoltzTraP2 26.3.1", "known_error": "In our tests on 28 metals, its plasma frequencies missed the measured ones by 13% in the median and were mostly too high, most of all in the magnets Fe and FeSn, at 1.7 and 2.6 times the measured."}, "notes": ["BoltzTraP2 interpolated the bands from 264 irreducible k-points. The sums over the Fermi surface are at 300 K, without spin–orbit coupling. The plasma frequency is Drude's, unscreened. All electrons are taken to have one mean free path λ, which isn't calculated. Correlations that make electrons heavier are left out.", "These are the figures of the magnetic order that is given, and can change much with that order.", "The remaining notes are on the crystal's structure and ground state.", "r²SCAN can choose the wrong magnetic order in a metal."], "caution": "The crystal's structure or ground state is in some doubt; see the notes after the results.", "structure": {"cell": {"a": 4.577, "c": 9.035}, "sites": [["Gd", "2b", "1/3", "2/3", 0], ["Pd", "2b", "1/3", "2/3", 0.3356], ["Pt", "2b", "1/3", "2/3", 0.6611], ["In", "2a", 0, 0, 0.2457]], "relaxed_in": "r²SCAN", "starting_structure": "a calculated one from the Open Quantum Materials Database"}, "values": {"plasma_frequency_eV": 4.82, "rms_fermi_velocity_1e5_m_per_s": 5.93, "resistivity_times_mean_free_path_1e-16_ohm_m2": 13.4, "lowest_plasma_frequency_eV": 4.21, "highest_plasma_frequency_eV": 5.09, "resistivity_times_mean_free_path_along_best_axis_1e-16_ohm_m2": 12.0, "resistivity_times_mean_free_path_along_worst_axis_1e-16_ohm_m2": 17.1, "spin_polarisation_of_current_percent": -1}, "ground_state": {"method": "r²SCAN", "program": "dft", "energy_above_hull_meV_per_atom": 0, "magnetic_order": "ferromagnetic", "kind_of_order_is_decided_in_this_method": false}, "notes_on_the_results": {"notes": ["The plasma frequency is 5.09 eV in the ab plane and 4.21 along c, with a root mean square of 4.82.", "The resistivity times λ is 12.0 × 10⁻¹⁶ Ω m² in the ab plane and 17.1 along c, with a harmonic mean of 13.4.", "The mean plasma frequency is 3.39 eV for the majority spin and 3.42 eV for the minority spin, which add in squares. In these sums the two spins have 0.27 and 0.24 states per eV and atom, with root-mean-square velocities of 5.73 and 6.15 × 10⁵ m/s. With one relaxation time, the current's spin polarisation is 1%, in favour of the minority spin.", "The remaining notes are on the crystal's structure and ground state.", "The magnetic order is undecided, since the lowest states are too close to rank with confidence."]}, "run_times": {"this_property": ["r²SCAN single point with band energies, 5 runs (8 atoms, 864 k-points, spin-polarised): from 19 s (bands at 42 k-points) to 1.9 min (bands at 320 k-points) on 16 vCPUs (Intel Xeon), summing to 4.6 min.", "BoltzTraP2, band interpolation and Boltzmann transport, 3 runs (8 atoms, 10 bands): from 11 s (264 irreducible k-points) to 12 s (120 irreducible k-points) on 4 vCPUs (AMD EPYC), summing to 35 s.", "Together these used 76 vCPU-minutes."]}}